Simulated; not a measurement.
{"material": "4 layers of MoS₂, stacked as AbA BcB AbA BcB", "series": ["4 layers of MoS₂: the stacking changes", "MoS₂ in alternating (ABA) stacking: the number of layers changes"], "method": "Plane-wave PAW DFT in VASP, with static nuclei and a dipole correction, for a free-standing stack. It's relaxed in r²SCAN+rVV10 at 380 eV and 12×12 k-points, and again in each of rev-vdW-DF2, optB86b-vdW and LDA, on that method's own lattice. The lattice is the lone layer's. HSE06-D3(BJ) gives single points on the r²SCAN+rVV10 structures, at 350 eV and 6×6 k-points. Levels are generalised Kohn–Sham ones, on the mesh and the lines of symmetry, or for HSE06 on its mesh and at the main method's edges and valleys. Spin–orbit coupling is left out unless it's named, and starts with spin were tried in r²SCAN+rVV10. Each layer's type of structure is assumed, and it may never have been made in that form. The stacking is chosen, and keeps its threefold symmetry. It needn't be the lowest. The FFT grids are set by hand, so that compared runs share them, and VASP warns wherever one is under its accurate size.", "definitions": "A stacking's letters are its planes' sites from the bottom, with capitals for the anions and a space between layers. Two layers are parallel if the sites run the same way from the first plane of each to its second. The binding energy is against the layers alone on the same lattice, per area of one interface, and a spacing is between the facing planes of atoms. The potential's step is the electrostatic potential in the vacuum above less that below, and so is positive where the dipole points up. An electron's vacuum level is that much higher below than above. The polarisation is the dipole per area, which is ε₀ times the step. The moved electrons are those that cross the middle of a gap as the layers are put together.", "known_errors": ["Against measurements, r²SCAN+rVV10's mean absolute error, as a share of their mean, is 16% for the steps of BN's and four dichalcogenides' parallel stacks of 2 to 6 layers (chiefly Wang et al., arXiv:2108.07659, and Cao et al., arXiv:2407.20303; 14 values, mostly too low; 18% in changes between like cases, with 13 of 16 the right way; mark met); 0.3% for hexagonal layers' lattice constants, against their bulk crystals' (11 values, mostly too high; 2.2% in changes between like cases, with 53 of 53 the right way; mark met); 1.6% for the distances between layers' middles, against their bulk crystals' (13 values, mostly too high; 3.4% in changes between like cases, with 67 of 67 the right way; mark met). The marks are our own, and were set beforehand.", "r²SCAN+rVV10's steps are 10% off measured ones in bilayers and 20% in thicker stacks, for BN and dichalcogenides. It puts MoS₂'s above those of WS₂, MoSe₂ and WSe₂, where the one study of all four puts it lowest.", "The LDA has no long-range dispersion. Its binding energies in an early sample of bilayers differ from r²SCAN+rVV10's by 34% (144 cases, mostly below, and 50% at worst).", "Band edges and gaps weren't checked against measurements. These methods' gaps, HSE06's included, are usually under a free layer's quasiparticle gap."], "layers": [{"layer": "MoS₂", "structure": "trigonal prismatic (H)", "r²SCAN+rVV10": {"own_lattice_constant_A": 3.171, "strain_percent": 0.0, "size_of_its_own_step_V": 0.0}}], "each_layer_against_the_one_below": ["parallel", "parallel", "parallel"], "lattice_constant_A": {"r²SCAN+rVV10": 3.171, "rev-vdW-DF2": 3.163, "optB86b-vdW": 3.161, "LDA": 3.12}, "binding_energy_meV_per_A2": {"r²SCAN+rVV10": 22.05, "LDA": 12.63}, "spacings_from_the_bottom_A": {"r²SCAN+rVV10": [3.102, 3.094, 3.103], "rev-vdW-DF2": [3.018, 3.018, 3.02], "optB86b-vdW": [3.036, 3.035, 3.038], "LDA": [2.891, 2.898, 2.893]}, "potential's_step_mV": {"r²SCAN+rVV10": -54.4, "rev-vdW-DF2": -62.9, "optB86b-vdW": -59.2, "LDA": -84.9, "HSE06-D3(BJ)": -49.6}, "methods_agree_on_its_sign": "yes", "polarisation_pC_per_m": {"r²SCAN+rVV10": -0.482, "rev-vdW-DF2": -0.557, "optB86b-vdW": -0.524, "LDA": -0.752, "HSE06-D3(BJ)": -0.439}, "rise_of_the_mean_potential_at_the_atoms_from_each_layer_to_the_next_mV": {"r²SCAN+rVV10": [-45.6, 54.1, -61.5], "rev-vdW-DF2": [-51.2, 60.2, -70.1], "rev-vdW-DF2 with spin–orbit coupling": [-51.2, 60.1, -70.0], "optB86b-vdW": [-48.7, 56.6, -65.4], "LDA": [-66.2, 78.8, -94.7], "HSE06": [-42.2, 49.8, -56.2]}, "electrons_moved_up_across_each_gap_1e12_per_cm2": {"r²SCAN+rVV10": [1.68, -1.8, 1.8]}, "gap_eV": {"r²SCAN+rVV10": 1.121, "rev-vdW-DF2": 0.991, "rev-vdW-DF2 with spin–orbit coupling": 0.962, "optB86b-vdW": 1.022, "LDA": 0.859, "HSE06": 1.532}, "valence_and_conduction_edges_against_the_vacuum_above_eV": {"r²SCAN+rVV10": [-5.564, -4.442], "rev-vdW-DF2": [-5.575, -4.584], "rev-vdW-DF2 with spin–orbit coupling": [-5.572, -4.609], "optB86b-vdW": [-5.546, -4.523], "LDA": [-5.473, -4.615], "HSE06": [-5.796, -4.264]}, "their_places": {"r²SCAN+rVV10": ["Γ, with 10%, 43%, 37% and 10% on the layers from the bottom", "K, with 0%, 0%, 100% and 0% on the layers from the bottom"], "rev-vdW-DF2 with spin–orbit coupling": ["Γ, with 11%, 44%, 36% and 9% on the layers from the bottom", "0.56 of the way from Γ to K, with 15%, 29%, 42% and 14% on the layers from the bottom"], "HSE06": ["Γ, with 10%, 43%, 37% and 10% on the layers from the bottom", "K, with 0%, 0%, 100% and 0% on the layers from the bottom"]}, "r²SCAN+rVV10_structure": {"cell_A": [[2.7463, -1.5856, 0.0], [2.7463, 1.5856, 0.0], [0.0, 0.0, 37.0]], "fractional_positions": {"S": "0.0000 0.0000 0.2059; 0.0000 0.0000 0.2901; 0.3333 0.3333 0.3739; 0.3333 0.3333 0.4582; 0.0000 0.0000 0.5418; 0.0000 0.0000 0.6260; 0.3333 0.3333 0.7099; 0.3333 0.3333 0.7942", "Mo": "0.3333 0.3333 0.2480; 0.6667 0.6667 0.4161; 0.3333 0.3333 0.5839; 0.6667 0.6667 0.7520"}}, "run_times": ["r²SCAN+rVV10 relaxation in VASP, 3 runs (3 atoms): 91 to 117 s each on 8 vCPUs (AMD EPYC).", "r²SCAN+rVV10 relaxation in VASP (12 atoms): 429 s on 16 vCPUs (AMD EPYC).", "r²SCAN+rVV10 single point and bands in VASP (12 atoms): 238 s on 32 vCPUs (Intel Xeon).", "rev-vdW-DF2 relaxation in VASP, 3 runs (3 to 12 atoms): 54 to 430 s each on 8 vCPUs (AMD EPYC).", "rev-vdW-DF2 single point and bands in VASP (12 atoms): 156 s on 16 vCPUs (Intel Xeon).", "rev-vdW-DF2 single point and bands with spin–orbit coupling in VASP (12 atoms): 767 s on 32 vCPUs (AMD EPYC).", "optB86b-vdW relaxation in VASP, 3 runs (3 to 12 atoms): 58 to 399 s each on 8 vCPUs (AMD EPYC).", "optB86b-vdW single point and bands in VASP (12 atoms): 201 s on 16 vCPUs (AMD EPYC).", "LDA relaxation in VASP, 3 runs (3 to 12 atoms): 29 to 405 s each on 8 vCPUs (AMD EPYC).", "LDA single point and bands in VASP (12 atoms): 190 s on 16 vCPUs (AMD EPYC).", "r²SCAN+rVV10 single points with spin in VASP (12 atoms): 768 s on 16 vCPUs (AMD EPYC).", "r²SCAN+rVV10 single points of the layers, together and alone, in VASP (12 atoms): 367 s on 16 vCPUs (AMD EPYC).", "HSE06-D3(BJ) single point in VASP (12 atoms): 1,870 s on 32 vCPUs (Intel Xeon)."]}